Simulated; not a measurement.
{"formula": "Ag4HgGe2S7", "space_group": "Cc", "property": "refractive index and optical absorption", "method": {"name": "r²SCAN by independent particles, moved to HSE06's gap, without excitons, local fields, phonons or spin–orbit coupling", "program": "dft", "known_error": "In our tests on 54 crystals with direct gaps over 1.2 eV, it missed the refractive index measured below the gap by 3% on average, while Abbe numbers were about a quarter too high, and absorption near the edge was often only half the measured."}, "notes": ["If p, d or f levels of Hg form a band edge, spin–orbit coupling mixes them, which can shrink the spread between polarisations.", "The onsets share the error of HSE06's gap. In our tests on 80 compounds of Cu or Ag, HSE06 missed the measured gap by 0.35 eV on average, and was usually too narrow.", "The remaining notes are on the crystal's structure and ground state.", "r²SCAN puts Cu's and Ag's filled d levels too high, so such a compound's gap is typically 0.6 to 1.1 eV too narrow, and can close."], "caution": "Some of these results are doubtful; see the notes after them.", "structure": {"cell": {"a": 17.621, "b": 6.818, "c": 10.585, "beta": 92.79}, "sites": [["Ag", "4a", 0, 0.1067, 0], ["Ag", "4a", 0.0644, 0.2815, 0.3645], ["Ag", "4a", 0.2144, 0.3136, 0.0716], ["Ag", "4a", 0.2775, 0.1711, 0.4555], ["Hg", "4a", 0.4293, 0.1648, 0.186], ["Ge", "4a", 0.1385, 0.179, 0.7119], ["Ge", "4a", 0.3487, 0.3291, 0.7844], ["S", "4a", 0.0495, 0.3299, 0.8215], ["S", "4a", 0.1074, 0.1254, 0.1683], ["S", "4a", 0.1638, 0.3384, 0.5404], ["S", "4a", 0.2439, 0.1703, 0.8556], ["S", "4a", 0.3147, 0.3594, 0.2522], ["S", "4a", 0.3902, 0.1855, 0.6122], ["S", "4a", 0.4342, 0.2882, 0.9418]], "relaxed_in": "r²SCAN", "starting_structure": "a calculated one from the Materials Project"}, "values": {"refractive_index_at_long_wavelengths": 2.59, "electronic_permittivity": 6.7, "refractive_index_at_589_nm": 2.88, "refractive_index_at_589_nm_by_polarisation": {"at 41° from c": 2.83, "along b": 2.84, "at 44° from a": 2.97}, "birefringence_at_long_wavelengths": 0.097, "birefringence_at_589_nm": 0.14, "abbe_number": null, "onset_of_direct_absorption_at_1_per_μm_eV": 1.72, "onset_above_band_gap_eV": 0.09, "onset_of_direct_absorption_at_10_per_μm_eV": 2.61, "direct_absorption_at_589_nm_per_μm": 5.0, "efficiency_of_an_ideal_solar_cell_0.5_μm_thick_by_direct_absorption_percent": 26.4}, "ground_state": {"method": "r²SCAN", "program": "dft", "energy_above_hull_meV_per_atom": 3, "magnetic_order": "none"}, "notes_on_the_results": {"notes": ["Every transition is moved up by 0.68 eV, which makes the least direct gap 1.67 eV, as in HSE06. The band gap in HSE06 is 1.63 eV, and without phonons nothing is absorbed between the two.", "The transition across r²SCAN's least direct gap, at Γ, is allowed: its Kane energy 2|p|²/m is 1.75 eV, as a mean over polarisations. Another strong transition lies only 0.10 eV higher, and isn't counted.", "Some polarisation reaches 1 per μm at 1.69 eV, and at 1.80 eV all of them do, a spread of 0.11 eV. The first polarisation lies perpendicular to the bc plane and the last along b, 90° apart.", "Up to 9 eV, the mean ε₂, smoothed, has a peak of 6.9 at 7.2 eV.", "Light of 589 nm lies above the direct gap, so the index there is the real part of a complex one, which we haven't tested and which can change fast with the wavelength. The mean index rises by 0.0520 from 656 to 486 nm, for an Abbe number of 36.2, which doesn't count, since the crystal absorbs at or near those wavelengths.", "Sunlight (AM1.5G) offers 24.7 mA/cm² above the band gap of 1.63 eV, of which a film 500 nm thick on a mirror, with no reflection at its front, absorbs 21.7. With only the radiative loss of a perfect absorber with that gap, a film's efficiency would be 26.4%."]}, "run_times": {"this_property": ["HSE06 single point with band energies (28 atoms, 30 k-points, bands at 3 k-points): 1.7 min on 32 vCPUs (AMD EPYC).", "r²SCAN single point with independent-particle optics, 2 runs (28 atoms, 60 k-points): 46 s (1 k-point for the optics, 41 empty bands) and 26 min (118 empty bands) on 16 vCPUs (AMD EPYC).", "Together these used 7.9 vCPU-hours."]}}